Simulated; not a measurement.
{"material": "amorphous La₅₀Lu₅₀ oxynitride with 13% N", "nominal_atomic_percent": {"La": 20.76, "Lu": 20.76, "N": 7.6, "O": 50.88}, "how_its_cells_were_made": "The learned potential PET-MAD-S 1.6 cooled 6 melts of about 100 atoms (starting temperature 4100 to 4500 K) at 90 to 280 K/ps, with its pressure corrected to DFT's, to 45% of their starting temperature, and then to 300 K in a few ps. VASP, in r²SCAN+rVV10 without spin, then relaxed each glass's atoms and volume at 0 K. Springs kept the hot anions from pairing. So fast a quench leaves more disorder than a real glass has, and the composition may really crystallise or unmix.", "cell": "Number 5 of 6. One cell's values scatter about the glass's.", "atoms_in_the_cell": {"La": 21, "Lu": 21, "N": 8, "O": 51}, "structure": {"method": "A learned potential's quench, last relaxed in r²SCAN+rVV10 by our DFT code.", "cubic_cell_side_angstrom": 11.844, "positions_angstrom": {"La": [[9.48, 7.36, 6.46], [3.98, 7.56, 7.12], [10.36, 10.1, 4.14], [7.04, 8.02, 9.22], [3.35, 7.17, 3.83], [7.54, 1.14, 9.62], [9.78, 10.55, 7.92], [5.15, 1.22, 0.66], [7.59, 4.06, 3.6], [9.5, 1.3, 2.38], [7.02, 10.14, 11.84], [4.58, 2.4, 3.96], [6.75, 7.91, 3.89], [3.28, 6.8, 10.17], [1.46, 0.9, 1.09], [10.22, 10.02, 0.42], [3.09, 10.78, 4.13], [0.0, 6.37, 8.97], [6.27, 10.65, 6.44], [0.81, 7.42, 1.18], [11.03, 1.18, 9.95]], "Lu": [[5.96, 5.95, 1.13], [3.08, 4.33, 0.9], [8.48, 3.51, 11.76], [10.57, 4.36, 5.35], [6.81, 11.37, 3.25], [2.75, 2.25, 9.72], [9.16, 4.61, 8.57], [5.73, 4.47, 9.93], [9.3, 6.53, 11.2], [2.23, 4.2, 6.93], [1.17, 9.84, 7.0], [8.37, 1.49, 6.0], [9.8, 6.65, 2.88], [3.04, 0.95, 6.83], [1.28, 4.46, 3.65], [1.2, 9.88, 10.42], [5.6, 2.84, 7.24], [11.76, 4.16, 0.12], [3.9, 9.33, 0.93], [0.03, 1.48, 6.44], [4.22, 10.5, 9.68]], "N": [[9.94, 1.19, 7.58], [4.07, 3.62, 8.74], [1.44, 11.71, 5.87], [10.88, 5.18, 7.31], [9.09, 6.74, 8.98], [8.32, 11.48, 4.94], [11.04, 9.15, 6.37], [10.12, 4.28, 10.46]], "O": [[1.49, 5.4, 11.3], [9.11, 3.56, 1.88], [0.07, 11.39, 11.48], [0.14, 10.83, 8.73], [6.68, 0.95, 7.46], [5.6, 9.9, 4.31], [2.15, 6.1, 8.1], [3.34, 0.91, 2.63], [0.8, 2.35, 10.97], [9.48, 2.63, 4.58], [4.47, 5.38, 11.52], [6.58, 2.94, 5.37], [8.37, 8.35, 11.59], [4.53, 0.34, 5.41], [7.2, 3.63, 8.5], [11.43, 5.62, 3.84], [2.26, 5.83, 2.27], [2.58, 5.35, 5.12], [8.4, 10.87, 1.92], [1.17, 3.3, 1.79], [8.86, 5.56, 4.83], [6.55, 2.69, 11.17], [5.26, 6.98, 5.29], [2.73, 8.87, 5.65], [5.18, 8.88, 10.98], [2.49, 9.05, 2.56], [3.5, 0.46, 8.8], [5.38, 6.47, 8.94], [5.85, 11.74, 10.56], [2.38, 8.3, 11.61], [11.33, 0.02, 2.45], [2.48, 9.1, 8.8], [4.98, 4.29, 2.24], [9.31, 1.51, 11.65], [3.36, 2.39, 11.82], [8.75, 10.94, 10.09], [0.62, 3.24, 5.35], [11.5, 8.39, 10.96], [10.83, 8.58, 2.22], [1.41, 2.25, 7.88], [7.68, 6.22, 2.4], [6.59, 1.57, 2.7], [5.43, 10.81, 1.58], [2.95, 10.97, 11.49], [7.94, 9.04, 7.26], [3.69, 2.85, 6.04], [9.02, 8.23, 4.22], [10.72, 5.97, 0.95], [5.22, 9.4, 8.08], [5.08, 7.66, 2.05], [7.4, 5.45, 11.37]]}}, "density": {"method": "The volume that VASP's r²SCAN+rVV10 gave after the learned potential's quench.", "known_error": "It was 4% from the measured density (root mean square) in 45 oxide glasses and dense films.", "g_per_cm3": 7.52}, "thermal_conductivity": {"method": "Calculated by the harmonic theory of Allen and Feldman, in r²SCAN+rVV10 without spin, by our plane-wave PAW DFT code. That relaxed the cell's atoms again at its volume, to 0.003 eV/Å, and found its force constants by perturbation theory, at 500 eV and Γ. They were interpolated to 4×4×4 wavevectors, with the long-ranged forces of the Born charges. A mode's diffusivity sums its couplings to the others by the heat flux, and we gave that sum's delta function a Gaussian's standard deviation of 0.83 meV, which is four spacings of the lower half of the modes. The modes have Bose–Einstein statistics, and the structure is frozen at every temperature. Anharmonicity, the long free paths of sound waves, any electrons' heat and a film's interfaces are left out.", "known_error": "It usually reads low, and it failed its check on films. For about 55 bulk oxide glasses at room temperature, it gave a median 0.8 of the measured value, and 0.65 to 1.1 for eight in ten. About a quarter of those were measured as diffusivities, which we multiplied by our own heat capacities. For 19 oxide and nitride films the median was 0.8 too, but that range was 0.5 to 1.6, and it predicted the changes between one laboratory's films no better than assuming none. In–Zn and In–Ga–Zn oxides read 0.45 to 0.75, and no oxide of Hf or Zr could be checked. Other temperatures are nearly unchecked, and the cold values can be much lower still, as Si₃N₄'s was at 100 K.", "at_300_k_w_per_m_k": 0.72, "along_x_y_and_z_at_300_k_w_per_m_k": [0.731, 0.658, 0.77], "by_temperature_w_per_m_k": {"100 K": 0.429, "150 K": 0.551, "200 K": 0.631, "250 K": 0.685, "300 K": 0.72, "400 K": 0.761, "500 K": 0.783, "600 K": 0.795}}, "dielectric_response": {"method": "Perturbation theory in r²SCAN+rVV10 by our DFT code, on a shifted 2×2×2 mesh, with the ions' part from the harmonic modes at Γ. One soft mode can dominate that part in a cell.", "known_error": "These weren't themselves checked against measurements. In 356 oxide cells both constants were a median 2% above those of a method in VASP, whose static constant erred by about 25% against measured oxides. That one was 1.6 to 1.8 times too high for five of nine films with much La or Zr, and only 0.4 to 0.6 of the four highest measured constants, those of Nb₂O₅, SrTa₂O₆, LaLuO₃ and a bismuth borate.", "electronic_dielectric_constant": 4.5, "static_dielectric_constant": 21.3, "mean_born_charges_e": {"La": 4.04, "Lu": 3.4, "N": -2.98, "O": -2.59}}, "notes_on_the_results": {"remarks": ["1 of the 6 melts showed Bragg peaks at first, and ended amorphous only when cooled again, faster."]}, "run_times": ["r²SCAN+rVV10 relaxation, perturbation theory with a field and Allen–Feldman sums in our DFT code (101 atoms): 1,045 s on 16 vCPUs (AMD EPYC)."]}